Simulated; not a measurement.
{"formula": "FeSb", "space_group": "P6_3/mmc", "property": "surface energy and work function", "of": {"face": "(0 0 0 1)", "termination": "half a plane of Fe, with Sb at 1.28 Å beneath it as cut"}, "method": {"name": "r²SCAN on a slab", "program": "dft", "known_error": "In our r²SCAN tests on four faces of Fe and Ni, work functions were 0.25 to 1.0 eV too low, and Fe's mean surface energy matched measurement; other magnets' are untested."}, "notes": ["The slab was started in the crystal's magnetic order, and no other was tried at the face.", "The surface stress is rough: in our test on one face of a metal, it went from 0.8 to 1.9 N/m with the mesh and the thickness.", "The moments are sizes, for each element's outermost atoms, however deep those lie. Each is within a sphere whose radius is about 0.4 of its atom's shortest bond, so a change in that bond at the face changes the value by that alone.", "The cut leaves half of one plane on each side, and a face that ends in a whole plane can have very different values.", "The cut breaks 20.7 Fe–Sb (2.66 to 2.70 Å) and 6.9 Fe–Fe (2.55 Å) bonds per nm², for the two new faces together.", "The slab is bare and stoichiometric. A learned potential (PET-OMat) chose its cut and starting positions, from which r²SCAN relaxed it. A reconstruction may have been missed, and no other thickness was tried.", "The values leave out spin–orbit coupling.", "The remaining notes are on the crystal's structure and ground state.", "r²SCAN puts the magnetic metals Cr, Fe and Co too low in energy beside many of their compounds, so one that has been made can seem unstable, most of all where that element is among its competing phases.", "r²SCAN can give a metal moments that are too large, or that the real one lacks, and can choose the wrong order."], "caution": "The crystal's structure or ground state is in some doubt; see the notes after the results.", "values": {"surface_energy_J_per_m2": 1.2, "work_function_eV": 3.87, "tensile_surface_stress_averaged_over_directions_N_per_m": 0.8, "outer_atoms_move_out_from_slab_middle_A": {"Fe": -0.18}, "moment_within_spheres_of_topmost_atoms_μB": {"Fe": 2.93}, "their_moment_within_spheres_in_the_crystal_μB": {"Fe": 2.51}}, "structure": {"cell": {"a": 4.087, "c": 5.106}, "sites": [["Fe", "2a", 0, 0, 0], ["Sb", "2c", "1/3", "2/3", 0.25]], "relaxed_in": "r²SCAN", "starting_structure": "a calculated one from the Materials Project", "slab": {"atoms": 48, "thickness_A": 15.3, "surface_cell": {"a": 7.15, "b": 8.09, "gamma": 90.0}}}, "ground_state": {"method": "r²SCAN", "program": "dft", "energy_above_hull_meV_per_atom": 90, "magnetic_order": "antiferromagnetic"}, "notes_on_the_results": {"notes": ["Another cut of this face gives 1.25 J/m², as the mean of its two sides.", "The remaining notes are on the crystal's structure and ground state.", "A non-collinear magnetic order, of which none was calculated, is likely to be lower.", "In its magnetic order, a distortion strains the crystal by up to 1.0% and shifts atoms by up to 0.04 Å, which is averaged out in the structure that is given."]}, "run_times": {"this_property": ["The learned potential PET-OMat, first guess at the structure, which DFT may not use (16 atoms): 11 s on 4 vCPUs (AMD EPYC).", "The learned potential PET-OMat, screening and relaxations of candidate slabs, 3 runs (at most 96 atoms): from 54 s (1 face) to 2.1 min (9 faces) on 16 vCPUs, summing to 4.2 min.", "r²SCAN relaxation in a fixed cell, 3 runs (spin-polarised, cell with vacuum): from 30 min (32 atoms, 40 k-points, 10 steps) to 78 min (64 atoms, 18 k-points, 5 steps) on 16 vCPUs, summing to 2.7 h.", "r²SCAN relaxation in a fixed cell (48 atoms, 30 k-points, spin-polarised, cell with vacuum, 6 steps): 4.7 h on 32 vCPUs (Intel Xeon).", "r²SCAN single point (64 atoms, 40 k-points, spin-polarised, cell with vacuum): 38 min on 32 vCPUs (AMD EPYC).", "r²SCAN single point, 6 runs (spin-polarised): from 80 s (16 atoms, 728 k-points) to 86 min (48 atoms, 56 k-points, cell with vacuum) on 16 vCPUs (AMD EPYC), summing to 2.4 h.", "r²SCAN relaxation in a fixed cell, with its SCF unconverged (48 atoms, 30 k-points, spin-polarised, cell with vacuum, 1 step): 1.7 h on 16 vCPUs (Intel Xeon).", "Together these used 280 vCPU-hours.", "These runs were for 4 cuts of its faces together."]}}